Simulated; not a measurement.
{"formula": "BaCa(O2)2", "space_group": "P-1", "property": "spin–orbit splittings at the band edges", "method": {"name": "r²SCAN with spin–orbit coupling", "program": "dft", "known_error": "In our tests on 11 semiconductors with no atom heavier than tellurium, r²SCAN's split-off energies were typically 5% under the measured ones (in Carrier and Wei, arXiv:cond-mat/0403409), while its gaps are usually too narrow, and its spin splittings have had only one test against measurement (Sakano et al., arXiv:1205.3005)."}, "notes": ["The bands, and so the gap, were made self-consistent with spin–orbit coupling, with no atom moved.", "The crystal has an inversion, which with time reversal keeps every level twofold, so no band's spins are split.", "Coordinates of k are in the reciprocal axes of the conventional cell.", "The remaining notes are on the crystal's structure and ground state.", "The gap in r²SCAN is typically 20 to 30% too narrow, by our tests."], "values": {"r²SCAN_gap_without_the_coupling_eV": 3.11, "r²SCAN_gap_with_the_coupling_eV": 3.11, "valence_top_at": "zone-boundary point k = (0, 0.5, 0.5)", "conduction_bottom_at": "zone-boundary point k = (0, 0.5, 0.5)", "valence_spin_splitting_meV": 0, "valence_spin_splitting_coefficient_α_eV_Å": 0, "conduction_spin_splitting_meV": 0, "conduction_spin_splitting_coefficient_α_eV_Å": 0}, "structure": {"cell": {"a": 3.963, "b": 4.114, "c": 5.643, "alpha": 88.51, "beta": 87.45, "gamma": 80.05}, "sites": [["Ba", "1a", 0, 0, 0], ["Ca", "1h", 0.5, 0.5, 0.5], ["O", "2i", 0.0641, 0.1594, 0.4968], ["O", "2i", 0.4251, 0.4318, 0.8997]], "relaxed_in": "r²SCAN", "starting_structure": "a calculated one from the Open Quantum Materials Database"}, "ground_state": {"method": "r²SCAN", "program": "dft", "energy_above_hull_meV_per_atom": 72, "magnetic_order": "none"}, "notes_on_the_results": {"notes": ["Without the coupling, neither edge is a threefold level that lies clear of the other bands, so no split-off energy is given."]}, "run_times": {"this_property": ["r²SCAN+SOC single point with band energies (6 atoms, 100 k-points, with a search for the band edges over many further k-points): 8 s on 16 vCPUs (AMD EPYC)."]}}